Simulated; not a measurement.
{"reaction": "Sc(vinyl)3 → Sc(vinyl)2 + vinyl", "what": "Loss of vinyl from trivinylscandium as a radical, in the gas", "ligands": {"vinyl": "vinyl"}, "about": "Each species is calculated as one uncharged molecule in vacuum, in its lowest form found, whatever its form in a real solid, liquid or vapour. Molecules are chosen to fill series, and some have never been made.", "series": ["Loss of vinyl from M(vinyl)3 as a radical, in the gas", "Loss of X from ScX3 as a radical, in the gas", "Loss of vinyl from Sc(vinyl)Z2 as a radical, in the gas"], "method": {"program": "The DFT code, in Gaussian basis sets, with all electrons and scalar relativity (X2C).", "structures": "Shapes, conformers and spins were searched with the learned potential OrbMol-v2. The lowest few of each spin were then relaxed in PBE0-D3(BJ), which also gave the harmonic vibrations. That used x2c-TZVPPall on C and H, and the energies' basis on other atoms.", "energies": "Single points on those structures, each with a search for lower electronic states, in x2c-TZVPPall (quadruple zeta from K on) with added diffuse functions, and with no counterpoise correction. Open shells are unrestricted, and so is a singlet where that lowers it. Each species has the spin that is lowest in ωB97M-V, which is the main method. ωB97M(2) is a double hybrid. Its second-order term can fail badly for a partly filled d shell, above all in the first row.", "CCSD(T)": "On restricted Hartree–Fock orbitals, in x2c-TZVPPall, plus MP2's change on going to x2c-QZVPPall with added diffuse functions. Hf to Hg instead have cc-pwCVTZ-PP and cc-pwCVQZ-PP, with core potentials. The valence is correlated, with any shells just under it, and the rest is frozen. It isn't extrapolated to a complete basis.", "thermal_terms": "An ideal gas at 1 bar, of rigid rotors with PBE0-D3(BJ)'s unscaled harmonic vibrations. The entropy of modes under about 100 cm⁻¹ is damped by Grimme's formula. Only one conformer counts, so entropies and free energies of floppy molecules are rough. All the methods share these terms, and the spin–orbit shift.", "charges_and_bond_orders": "Intrinsic charges and spin populations come from the DFT code's own form of intrinsic atomic orbitals, and bond orders are Wiberg–Mayer indices in similar orbitals.", "spin_orbit_coupling": "Only degenerate radicals' first-order lowering is counted, from their PBE0 orbitals, or for a free atom from the DFT code's built-in PBE atom."}, "check_against_measurements": "This reaction counts as unchecked, as the check had too few cases like it. On 30 measured transition metals' bond enthalpies (nearly all to F, Cl or methyl, and none of them to Zr or Hf), ωB97M-V is off by a mean of 18 kJ/mol (4.8%), and passes the marks that were set beforehand.", "check_of_the_search": "Of 139 random reactions that were searched again, with 2.5 times the effort and other random starts, 0 of 263 species and 2 of 32 saddles came out over 4 kJ/mol lower. The largest fall in a barrier was 41 kJ/mol (13%). The reaction enthalpies moved by a mean of 0.1 kJ/mol (0.04%). That leaves out 1 whose repeat hadn't ended.", "products_less_reactants": {"enthalpy_at_298_K_kJ_per_mol": {"ωB97M-V": 352.5, "PBE0-D3(BJ)": 337.7, "r²SCAN-D4": 330.1, "ωB97M(2)": 358.6, "CCSD(T)": 364.6}, "agreement": "The 5 values agree on its sign. They span 35 kJ/mol, or 10% of ωB97M-V's.", "its_parts_kJ_per_mol": {"ωB97M-V electronic energy": 362.4, "spin–orbit shift": 0.0, "PBE0-D3(BJ) zero-point energy": -11.9, "heating to 298 K": 2.0}, "PBE0-D3(BJ)_entropy_at_298_K_J_per_mol_K": 169, "ωB97M-V_Gibbs_energy_at_1_bar_kJ_per_mol": {"298 K": 302, "500 K": 267, "700 K": 232}, "D3(BJ)_dispersion's_part_of_PBE0's_value_kJ_per_mol": 10.7}, "the_broken_bond_in_PBE0-D3(BJ)": {"ligand": "vinyl", "distances_Å": {"Sc–C": 2.141}, "bond_order": 0.7, "relaxed_force_constant_N_per_m": 195, "ligand's_intrinsic_charge_e": -0.41, "ligand's_Bader_charge_e": -0.62, "electronic_energy_to_part_the_unrelaxed_fragments_kJ_per_mol": 381, "their_relaxation_afterwards_kJ_per_mol": {"the rest": -7, "the ligand": -26}}, "ceilings_on_the_rate": {"method": "A rough ceiling, as no path was searched: the equilibrium constant, times the rate at which the two products would rejoin if every collision of hard spheres 5 Å across did so, and at most kT/h. A barrier to rejoining, a change of spin or the need to line up makes the real rate lower, perhaps by powers of ten. It's the forward rate alone, in the high-pressure limit, so a small molecule at a reactor's pressure can be far slower, and a surface far faster. The rates aren't checked against measurements, and an error of 10 kJ/mol changes one 8-fold at 300 °C. The methods share their entropies, whose error can be tenfold too, and isn't in the spread.", "200 °C": {"log10_of_the_rate_per_s": {"ωB97M-V": -20.1, "PBE0-D3(BJ)": -18.4, "r²SCAN-D4": -17.6, "ωB97M(2)": -20.7, "CCSD(T)": -21.4}, "spread_across_methods_in_powers_of_ten": 3.8, "in_ωB97M-V": {"set_by": "the products' parting", "ΔH_kJ_per_mol": 351, "log10_of_the_prefactor_of_exp(−ΔH/RT)_per_s": 18.7}}, "300 °C": {"log10_of_the_rate_per_s": {"ωB97M-V": -13.3, "PBE0-D3(BJ)": -11.9, "r²SCAN-D4": -11.2, "ωB97M(2)": -13.8, "CCSD(T)": -14.4}, "spread_across_methods_in_powers_of_ten": 3.1, "in_ωB97M-V": {"set_by": "the products' parting", "ΔH_kJ_per_mol": 350, "log10_of_the_prefactor_of_exp(−ΔH/RT)_per_s": 18.6}}, "400 °C": {"log10_of_the_rate_per_s": {"ωB97M-V": -8.5, "PBE0-D3(BJ)": -7.4, "r²SCAN-D4": -6.8, "ωB97M(2)": -9.0, "CCSD(T)": -9.5}, "spread_across_methods_in_powers_of_ten": 2.7, "in_ωB97M-V": {"set_by": "the products' parting", "ΔH_kJ_per_mol": 349, "log10_of_the_prefactor_of_exp(−ΔH/RT)_per_s": 18.5}}}, "species": [{"species": "Sc(vinyl)3", "name": "trivinylscandium", "formula": "C6H9Sc", "spin": "singlet", "starts_relaxed": {"by the learned potential": 48, "by DFT, until clearly higher": 1}, "in_PBE0-D3(BJ)": {"bonds_to_the_centre": [{"ligand": "vinyl", "count": 3, "distances_Å": {"Sc–C": 2.141}, "bond_order": 0.7, "relaxed_force_constant_N_per_m": 195, "ligand's_intrinsic_charge_e": -0.41}], "angles_degrees": {"C–Sc–C": [120, 121]}, "centre's_charge_e": {"intrinsic": 1.23, "Bader": 1.88}, "dipole_moment_D": 0.56, "highest_filled_level_eV": -6.95, "orbital_gap_eV": 5.79, "zero_point_energy_kJ_per_mol": 318.3, "entropy_at_298_K_J_per_mol_K": 417, "strongest_harmonic_infrared_bands_[cm⁻¹,km/mol]": [[575, 151], [584, 93], [891, 72], [923, 76], [2837, 108]], "atoms_Å": "Sc 0.000 0.000 0.000; C 0.770 -1.707 -1.595; C 1.576 -0.697 -1.270; H 0.999 -2.588 -2.191; H -0.304 -1.729 -1.291; H 2.601 -0.726 -1.630; C -0.798 -0.984 2.108; C 0.193 -0.093 2.130; H -1.184 -1.584 2.931; H -1.389 -1.189 1.183; H 0.701 0.083 3.074; C -1.065 1.883 -1.181; C -1.784 0.806 -0.867; H -1.415 2.826 -1.596; H 0.044 1.910 -1.072; H -2.856 0.841 -1.036"}}, {"species": "Sc(vinyl)2", "name": "divinylscandium", "formula": "C4H6Sc", "spin": "doublet", "⟨S²⟩_in_ωB97M-V": 0.751, "starts_relaxed": {"by the learned potential": 32, "by DFT, until clearly higher": 1}, "in_PBE0-D3(BJ)": {"bonds_to_the_centre": [{"ligand": "vinyl", "count": 2, "distances_Å": {"Sc–C": 2.133}, "bond_order": 0.72, "relaxed_force_constant_N_per_m": 186, "ligand's_intrinsic_charge_e": -0.45}], "angles_degrees": {"C–Sc–C": [137]}, "centre's_charge_e": {"intrinsic": 0.91, "Bader": 1.42}, "centre's_intrinsic_spin_population": 0.94, "dipole_moment_D": 0.69, "highest_filled_level_eV": -4.0, "orbital_gap_eV": 2.48, "zero_point_energy_kJ_per_mol": 210.2, "entropy_at_298_K_J_per_mol_K": 352, "strongest_harmonic_infrared_bands_[cm⁻¹,km/mol]": [[571, 98], [891, 109], [908, 78], [1031, 59], [2774, 122]], "atoms_Å": "Sc 0.000 0.000 0.000; C -2.185 -1.062 -0.002; C -1.653 -0.682 1.163; H -3.179 -1.460 -0.198; H -1.609 -1.033 -0.962; H -2.264 -0.786 2.056; C 0.661 1.646 -1.660; C 0.986 1.853 -0.380; H 0.790 2.313 -2.510; H 0.218 0.682 -2.018; H 1.457 2.798 -0.125"}}, {"species": "vinyl", "name": "vinyl radical", "formula": "C2H3", "smiles": "[CH]=C", "spin": "doublet", "⟨S²⟩_in_ωB97M-V": 0.762}], "run_times": ["search over shapes, conformers and spins, with the learned potential OrbMol-v2, 3 runs (5 to 16 atoms): 14 to 168 s each on 4 vCPUs (AMD EPYC).", "PBE0-D3(BJ) relaxations and vibrations, in the DFT code (16 atoms): 163 s on 8 vCPUs (AMD EPYC).", "single points in four functionals, with PBE0's charges and bond orders, in the DFT code (16 atoms): 106 s on 8 vCPUs (AMD EPYC).", "PBE0-D3(BJ) relaxations and vibrations, in the DFT code, 2 runs (5 to 11 atoms): 19 to 274 s each on 4 vCPUs (AMD EPYC).", "single points in four functionals, with PBE0's charges and bond orders, in the DFT code, 2 runs (5 to 11 atoms): 16 to 251 s each on 4 vCPUs (AMD EPYC).", "CCSD(T) in a triple-zeta basis, and MP2 in a quadruple-zeta one, in the DFT code, 2 runs (11 to 16 atoms): 227 to 343 s each on 16 vCPUs (AMD EPYC).", "CCSD(T) in a triple-zeta basis, and MP2 in a quadruple-zeta one, in the DFT code (5 atoms): 8 s on 4 vCPUs (AMD EPYC).", "PBE0-D3(BJ) single points of the two unrelaxed fragments, in the DFT code (11 atoms): 13 s on 4 vCPUs (AMD EPYC)."]}